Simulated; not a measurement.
{"formula": "Ge2SiO6", "space_group": "C2/c", "property": "point defect", "of": {"defect": "F on O's site", "site": ["O", "8f", 0.0989, 0.169, 0.1604]}, "method": {"name": "HSE06 supercell at one k-point, with the atoms held where r²SCAN left them after a search in PBEsol, and corrected for its size", "program": "VASP 6.6.1, with our DFT code for the band gap and the permittivities, and pydefect 0.10.1 for the correction"}, "notes": ["Only the nearest neighbours are listed, so longer bonds may be left out.", "The remaining notes are on the crystal's structure and ground state.", "The crystal's structure is within 0.1 Å of space group Ibam.", "The gap in r²SCAN is typically 20 to 30% too narrow, by our tests."], "caution": "Some of these results are doubtful; see the notes after them.", "values": {"host_band_gap_eV": 5.9, "stable_charges": [1, 0, -1], "transition_levels": [{"charges": "+1/0", "above_valence_band_eV": 3.73, "below_conduction_band_eV": 2.17}, {"charges": "0/-1", "above_valence_band_eV": 4.18, "below_conduction_band_eV": 1.72}]}, "structure": {"cell": {"a": 10.689, "b": 11.198, "c": 5.162, "beta": 118.77}, "sites": [["Ge", "8f", 0.2495, 0.0839, 0.378], ["Si", "4e", 0, 0.2509, 0.25], ["O", "8f", 0.0983, 0.3329, 0.537], ["O", "8f", 0.0989, 0.169, 0.1604], ["O", "8f", 0.2485, 0.0496, 0.7076]], "relaxed_in": "r²SCAN", "starting_structure": "a calculated one from the Alexandria database"}, "ground_state": {"method": "r²SCAN", "program": "our DFT code", "energy_above_hull_meV_per_atom": 76, "magnetic_order": "none"}, "notes_on_the_results": {"notes": ["Charges from +1 to −1 were calculated, in a supercell of 72 atoms whose images lie 10.6 Å apart. There, at one mean-value k-point, away from Γ, VASP relaxed 14 defect structures with PBEsol, and then, with r²SCAN, the best at each charge that the defect held. A relaxation stops, often at its first step in the second functional, once it is predicted to gain under 4 meV more in the first or 8 meV in the second, and that gain is counted. One that runs out of steps may have up to 50 meV left. The size correction (after Kumagai and Oba) uses a static permittivity of 4.0 to 5.1 by axis. Of three sites it is on the one that is lowest at a charge of +1, by 0.00 and 0.08 eV in PBEsol. Its other charges were started only there, and on another site its levels may differ.", "VASP then ran HSE06 on three of the defect's structures and on the perfect cell, with the atoms held. Those are the states that were stable in r²SCAN or might become so, and the hybrid hasn't tested any other charge. The valence-band top is the perfect cell's highest level, moved by r²SCAN's step from its k-point to the true top, and the gap of 5.9 eV is HSE06's by our DFT code.", "As the Fermi level rises through the gap, the defect's charge goes from +1 to 0, then −1. (+1/0) lies 3.73 eV above the valence-band top and 2.17 eV below the conduction-band bottom. (0/−1) lies 4.18 eV above the valence-band top and 1.72 eV below the conduction-band bottom.", "Counting from the valence-band top, the study from r²SCAN's energies, in the same gap, has (+1/0) at 3.60 eV; (0/−1) at 4.12 eV.", "At a charge of +1, it has 1 Si at 1.72 Å and 1 Ge at 1.94 Å, where O had 1 Si at 1.63 Å and 1 Ge at 1.74 Å. At a charge of 0, with one unpaired electron and 49% of the atoms' spin on one Ge, it has 1 Si at 1.58 Å, where O had 1 Si at 1.63 Å and 1 Ge at 1.74 Å (of which 1 Ge is now 3.14 Å away), and one Ge atom has moved 1.3 Å away from the defect's site. At a charge of −1, it has 1 Si at 1.57 Å, where O had 1 Si at 1.63 Å and 1 Ge at 1.74 Å (of which 1 Ge is now 3.48 Å away), and lies 0.3 Å off the site, and one Ge atom has moved 1.6 Å away from the defect's site.", "At a charge of 0 at least one starting structure didn't settle, or rearranged the whole cell, and is left out.", "HSE06 often makes so wide a gap too narrow, by a few tenths of an eV or, in the widest, by over 2 eV, so levels may lie further from one edge or both than is given, and one just inside the true gap may be missed."], "on_the_method": {"known_error": "Twenty donors' levels were 0.13 eV from measured ones on average, but the eight deeper than 0.1 eV were 0.3 off and the worst 1.2."}}, "run_times": {"this_property": ["Our DFT code, r²SCAN single point, 2 runs (18 atoms): 11 s (45 k-points) and 33 s (144 k-points) on 4 vCPUs (Intel Xeon).", "Our DFT code, HSE06 single point with band energies (18 atoms, 18 k-points, bands at 1 k-point): 44 s on 16 vCPUs (AMD EPYC).", "Our DFT code, r²SCAN single point with band energies (18 atoms, 81 k-points, bands at 4 k-points): 22 s on 4 vCPUs (Intel Xeon Platinum 8488C).", "Our DFT code, r²SCAN DFPT Γ-point phonons, permittivity and Born charges with their ground state (18 atoms, 45 k-points, further k-points of its own for the field's response): 25 s on 16 vCPUs (AMD EPYC).", "pydefect, finite-size charge corrections, 15 runs: 2 to 4 s each on 4 vCPUs, summing to 46 s.", "Its runs, timed or not, include those on the perfect crystal, and the semilocal search for the defect's structures."]}}